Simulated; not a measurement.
{"formula": "Fr2ScF5", "space_group": "P4/mmm", "property": "spin–orbit splittings at the band edges", "method": {"name": "r²SCAN with spin–orbit coupling", "program": "dft", "known_error": "In our tests on 11 semiconductors with no atom heavier than tellurium, r²SCAN's split-off energies were typically 5% under the measured ones (in Carrier and Wei, arXiv:cond-mat/0403409), while its gaps are usually too narrow, and its spin splittings have had only one test against measurement (Sakano et al., arXiv:1205.3005)."}, "notes": ["The bands, and so the gap, were made self-consistent with spin–orbit coupling, with no atom moved.", "The crystal has an inversion, which with time reversal keeps every level twofold, so no band's spins are split.", "The remaining notes are on the crystal's structure and ground state.", "Nearly all the compounds of Fr from which the hull is built are copies of like elements' compounds, so a missing competing phase is likelier than usual.", "The gap of a halide in r²SCAN is typically 25 to 35% too narrow, by our tests."], "values": {"r²SCAN_gap_without_the_coupling_eV": 6.72, "r²SCAN_gap_with_the_coupling_eV": 6.63, "valence_top_at": "A", "conduction_bottom_at": "Γ", "valence_spin_splitting_meV": 0, "valence_spin_splitting_coefficient_α_eV_Å": 0, "conduction_spin_splitting_meV": 0, "conduction_spin_splitting_coefficient_α_eV_Å": 0}, "structure": {"cell": {"a": 6.839, "c": 4.153}, "sites": [["Fr", "2e", 0, 0.5, 0.5], ["Sc", "1a", 0, 0, 0], ["F", "1b", 0, 0, 0.5], ["F", "4j", 0.2065, 0.2065, 0]], "relaxed_in": "r²SCAN", "starting_structure": "a guess, made by putting other elements into another crystal's structure, with its cell estimated from like compounds, by learned potentials and a fit to DFT's volumes"}, "ground_state": {"method": "r²SCAN", "program": "dft", "energy_above_hull_meV_per_atom": 0, "magnetic_order": "none"}, "notes_on_the_results": {"notes": ["Without the coupling, neither edge is a threefold level that lies clear of the other bands, so no split-off energy is given."]}, "run_times": {"this_property": ["r²SCAN+SOC single point with band energies (8 atoms, 48 k-points, with a search for the band edges over many further k-points): 89 s on 16 vCPUs (Intel Xeon)."]}}